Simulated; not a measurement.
{"reaction": "[Sc(H₂O)₇]³⁺ + C₆H₄O₂²⁻ ⇌ [Sc(C₆H₄O₂)(H₂O)₄]⁺ + 3 H₂O", "what": "Binding of C₆H₄O₂²⁻, to give Sc(III) with 1 × catecholate, at a net charge of +1", "ligand": {"name": "catecholate", "as_a_neutral_molecule": "C₆H₆O₂", "SMILES_without_its_movable_protons,_and_with_its_donors_numbered": "[O-:1]c1ccccc1[O-:2]"}, "about": "An equilibrium in water at 25 °C and infinite dilution, of the sort that decides what wet etches, cleans and polishes dissolve and keep in solution. A complex here has one central atom, and is given in its lowest form found, with whatever number of bound waters that has. Ions and ligands are crossed to fill series, so many of these species would really precipitate, polymerise or react further, or form too slowly to be seen, and none of that is considered.", "series": ["Binding of C₆H₄O₂²⁻, to give M(III) with 1 × catecholate, at a net charge of +1", "Binding of L, with a charge of −2, to give Sc(III) with 1 × L, at a net charge of +1", "Binding of C₆H₄O₂²⁻, to give Sc(III) with n × catecholate, at a net charge of +3 − 2n"], "method": {"solvent": "There are two models of the water, both inside a continuum. The fuller one gives each solute 12 explicit outer waters, beyond any that are bound to its centre. The other has no outer waters. The continuum has no hydrogen bonds, and hydrates small or highly charged ions too weakly, so without outer waters a reaction that neutralises charge is often too favourable by many powers of ten.", "structures": "The learned potential OrbMol-v2, with a cheap continuum and corrections from DFT, searched the number of bound waters, the donors, the protons' places, the shape and the conformation. The lowest forms were then relaxed in B3LYP-D4 by PySCF, in C-PCM water with SMD's radii, with def2-SVP on H to F, def2-TZVP on heavier atoms (less the main groups' f functions), and diffuse functions on N, chalcogens and halogens. They were ranked by their free energy in ωB97M-V, the main method, less 8 kJ/mol for each bound water, which is our estimate of its gain from outer waters. The lowest was given outer waters, as were any close second and any likely form with one or two more bound waters, which may last only among outer ones. The lowest of those was then taken, by that method and the potential's vibrations, or by DFT's own where those were in doubt. It's used in every method. The model with no outer waters uses the form from which that cluster was begun, which needn't be its own lowest. Except under its clusters, a species is described below as it is with no outer waters.", "outer_waters": "The learned potential searched about 250 arrangements of the outer waters on that form, and B3LYP-D4 relaxed the whole of the likeliest cluster in which the solute keeps its protons and ligands. Its vibrations are from one-sided differences of DFT's forces, less the potential's estimate of their anharmonic error. A solute X has the chemical potential of X(H₂O)₁₂, less that of (H₂O)₁₂ at a twelfth of the liquid's concentration. One minimum so stands for the liquid's many arrangements. Bound waters may come off as it relaxes, which leaves more than 12 outer ones, and those further ones are subtracted at water's own chemical potential. The solute's conformation isn't searched again among the waters, so it may keep an inner hydrogen bond that they would really open. A free ligand, or an ion with only water's ligands, usually has the mean of two or three independent searches. Any CCSD(T) value with outer waters is ωB97M-V's, plus what CCSD(T) changes in the reaction without them, in which each proton is for this counted as H₃O⁺ less H₂O. There is none if a species has another form among the waters.", "free_energies": "All methods share the terms for nuclear motion: a rigid rotor with B3LYP-D4's unscaled harmonic vibrations, from differences of its forces, with Grimme's free-rotor entropy for modes under about 100 cm⁻¹. Small imaginary wavenumbers, which waters' nearly free turns often give, count as real. The terms include the spin's multiplicity and the symmetry number, which for a complex and its clusters is that of its donors on the nearest ideal polyhedron, halved if it's chiral and its ligand isn't. A linear complex has the whole molecule's, if that is larger. Other forms, conformers and orbital degeneracy aren't counted. Solutes are at 1 mol/L, and water is the pure liquid.", "energies": "Final energies are single points by PySCF, in the def2-TZVPD basis with density fitting, in SMD's continuum of water at 25 °C, with SMD18's radii for Br and I and at least 2 Å for each metal. Elements past Kr have def2's scalar-relativistic core potentials, and there is no other relativity, no spin–orbit coupling and no counterpoise correction. The second continuum is C-PCM, with 1.2 times the van der Waals radii (1.32 Å for H, and at least 2.4 Å for metals) and no surface tensions. The values in a vacuum are on the same structures. There most ions with two or more negative charges don't bind their last electrons, which only the basis holds in. CCSD(T) is a composite estimate of its basis limit in a vacuum, with ωB97M-V's solvation energy added: Hartree–Fock in quadruple zeta, MP2's correlation extrapolated from triple and quadruple zeta (both by PySCF), and Psi4's DLPNO-CCSD(T) less its local MP2 in triple zeta, with its normal cut-offs, but for a tight one on pairs and looser ones on triples. The bases are jun-cc-pV(n+d)Z for H, B to F and Al to Cl, cc-pwCVnZ for the d block, and aug-cc-pwCVnZ less its highest diffuse shell for the heavier p block, with core potentials from Cu on. The d block's outer cores and the heavier p block's d shells are correlated, and other cores are frozen. On 14 small reactions of ours, the local approximation was 0.014 eV (0.6% of their mean size) from canonical CCSD(T) on average, and at most 0.04 eV (3%), and bound every complex a little too weakly.", "water": "With outer waters, a water molecule's chemical potential is the step from (H₂O)₁₂ to (H₂O)₁₃, by the means of about 16 searches of each. Without them, it's that of one molecule in the continuum, at 55.34 mol/L.", "properties": "Charges, spins and Wiberg's bond orders are of ωB97M-V's orbitals in SMD, in intrinsic atomic orbitals that are built on the free atoms' Hartree–Fock orbitals. The frontier levels are that calculation's too, where the lowest empty one is often a diffuse state, and the dipole is about the centre of mass.", "tests": "Of 464 species that were searched again with twice the starts, 13 came out over 14 kJ/mol lower with outer waters, which is 2.5 powers of ten in a constant, and 13 as much higher. The largest fall was 25 kJ/mol. Of 925 searches of outer waters on ions that had several, 1 ended over 25 kJ/mol above their middle one, or the lower of two. Such a stray is left out, but wouldn't be noticed in a complex with a ligand, which nearly always has only one. In 189 reactions with no outer waters, ωB97M-V/def2-QZVPPD was 2.9 kJ/mol from the main method on average (4.2% of their free energies' mean size). In 189 reactions with no outer waters, ωB97M-V by Psi4 was 0.9 kJ/mol from the main method on average (1.3% of their free energies' mean size).", "runs": "The runs below include those on rival forms, whose warnings needn't apply to the forms that are used."}, "results": [{"model": "with 12 outer waters", "equation": "[Sc(H₂O)₇]³⁺ + C₆H₄O₂²⁻ ⇌ [Sc(C₆H₄O₂)(H₂O)₄]⁺ + 3 H₂O", "known_error": "Against 553 binding constants that were measured, or follow from measured constants, ωB97M-V's values with 12 outer waters were 2.5 powers of ten off on average (50% of their mean size), with a mean error of +1.8. The other methods' average misses were: PBE0-D3(BJ) 3.3, r²SCAN-D4 2.9, CCSD(T) 2.5 (on 131). Between like-charged cases that differ only in the ion or the ligand, the 2741 changes were off by 67% of their measured mean size, and 92% of the 1754 of a power of ten or more had the right sign. Within one oxidation state, the 2708 changes were off by 67% of their measured mean size, and 92% of the 1736 of a power of ten or more had the right sign. The check of ωB97M-V, whose marks were 2 powers of ten, 50% and 85%, was missed. For the 172 with a ligand that we class, like this one, as binding by two donors, the mean error was +2.3, with a standard deviation of 1.8. For the 22 with this case's charges, the mean error was +1.6, with a standard deviation of 1.7. For the 7 with this ion, the mean error was +0.7, with a standard deviation of 2.4. For the 9 with this ligand, the mean error was +2.7, with a standard deviation of 2.2.", "scatter": "Independent searches of one solute's outer waters scatter by about 6 kJ/mol, which here is a standard deviation of about 1.4 in the value.", "log₁₀ K of binding": {"ωB97M-V": 21.1, "PBE0-D3(BJ)": 23.4, "r²SCAN-D4": 20.0, "CCSD(T)": 21.9}, "agreement": "The 4 methods agree in sign, and span 3.4, or 16% of ωB97M-V's value. They share the structures and the model of the water, whose errors aren't in that spread."}, {"model": "with no outer waters", "equation": "[Sc(H₂O)₇]³⁺ + C₆H₄O₂²⁻ ⇌ [Sc(C₆H₄O₂)(H₂O)₄]⁺ + 3 H₂O", "known_error": "Against 553 binding constants that were measured, or follow from measured constants, ωB97M-V's values with no outer waters were 9.3 powers of ten off on average (185% of their mean size), with a mean error of +9.3. The other methods' average misses were: PBE0-D3(BJ) 10.0, r²SCAN-D4 10.1, LC-ωPBE-D3(BJ) 10.4, CCSD(T) 9.1 (on 188). Between like-charged cases that differ only in the ion or the ligand, the 2741 changes were off by 121% of their measured mean size, and 93% of the 1754 of a power of ten or more had the right sign. Within one oxidation state, the 2708 changes were off by 120% of their measured mean size, and 93% of the 1736 of a power of ten or more had the right sign. The check of ωB97M-V, whose marks were 2 powers of ten, 50% and 85%, was missed. For the 172 with a ligand that we class, like this one, as binding by two donors, the mean error was +9.8, with a standard deviation of 4.6. For the 22 with this case's charges, the mean error was +14.4, with a standard deviation of 6.3. For the 7 with this ion, the mean error was +13.3, with a standard deviation of 3.9. For the 9 with this ligand, the mean error was +15.7, with a standard deviation of 6.3.", "log₁₀ K of binding": {"ωB97M-V": 38.7, "PBE0-D3(BJ)": 39.8, "r²SCAN-D4": 38.4, "LC-ωPBE-D3(BJ)": 40.6, "CCSD(T)": 39.6}, "agreement": "The 5 methods agree in sign, and span 2.2, or 6% of ωB97M-V's value. They share the structures and the model of the water, whose errors aren't in that spread.", "in_another_continuum": {"ωB97M-V in C-PCM": 54.7}}], "free_energy's_parts_kJ_per_mol": {"ωB97M-V energy in a vacuum": -2496.5, "ωB97M-V SMD solvation": 2331.5, "B3LYP-D4 nuclear motion, with spin and symmetry": -56.1, "total with no outer waters": -221.1, "ωB97M-V change to the model with outer waters": 101.0, "total with 12 outer waters": -120.2}, "species": [{"species": "[Sc(H₂O)₇]³⁺", "spin": "singlet", "coordination_number": 7, "shape": "capped octahedral", "bonds_to_the_centre": [{"donor": "H₂O", "B3LYP-D4_lengths_Å": [2.16, 2.173, 2.178, 2.189, 2.195, 2.199, 2.212], "ωB97M-V_bond_orders": [0.38, 0.36, 0.37, 0.35, 0.35, 0.35, 0.33]}], "ωB97M-V_charges_e": {"Sc": 1.55, "H₂O, on average": 0.21}, "most_positive_proton": {"on": "O", "ωB97M-V_charge_e": 0.447, "B3LYP-D4_bond_length_Å": 0.972}, "ωB97M-V_levels_eV": {"highest filled": -12.753, "lowest empty": 0.235}, "ωB97M-V_dipole_D": 4.63, "ωB97M-V_SMD_solvation_energy_kJ_per_mol": -1905.3, "CCSD_T1_diagnostic": 0.0109, "B3LYP-D4_zero_point_energy_kJ_per_mol": 456.4, "symmetry_number": 3, "searched": {"relaxations by the learned potential": 264, "constitutions ranked by DFT": 11, "forms that DFT began to relax": 6}, "other_forms": [{"form": "[Sc(H₂O)₈]³⁺", "spin": "singlet", "shape": "square antiprismatic", "donors": {"H₂O": 8}, "free_energy_above_it_with_no_outer_waters_kJ_per_mol": {"ωB97M-V": 6.5, "PBE0-D3(BJ)": 12.3, "r²SCAN-D4": 4.6, "LC-ωPBE-D3(BJ)": 13.4}}, {"form": "[Sc(H₂O)₆]³⁺", "spin": "singlet", "shape": "octahedral", "donors": {"H₂O": 6}, "free_energy_above_it_with_no_outer_waters_kJ_per_mol": {"ωB97M-V": -2.6, "PBE0-D3(BJ)": -6.2, "r²SCAN-D4": 3.5, "LC-ωPBE-D3(BJ)": -10.1}}], "forms_compared_with_outer_waters": {"about": "Each is from its own search, and as DFT left it. Their free energies are by ωB97M-V and the learned potential's vibrations, and are unsure by about 10 kJ/mol. ", "forms": [{"form": "[Sc(H₂O)₇]³⁺", "spin": "singlet", "shape": "capped trigonal prismatic", "donors": {"H₂O": 7}, "free_energy_kJ_per_mol": 0}, {"form": "[Sc(H₂O)₈]³⁺", "spin": "singlet", "shape": "square antiprismatic", "donors": {"H₂O": 8}, "free_energy_kJ_per_mol": 9}]}, "its_clusters_with_outer_waters": [{"hydrogen_bonds_given_to_the_outer_waters": 12, "hydrogen_bonds_taken_from_them": 1, "ωB97M-V_charge_on_them_e": 0.93, "B3LYP-D4_bonds_to_the_centre_Å": {"H₂O": [2.141, 2.158, 2.164, 2.188, 2.199, 2.228, 2.256]}, "ωB97M-V_chemical_potential_less_that_with_no_outer_waters_kJ_per_mol": -60.4}, {"hydrogen_bonds_given_to_the_outer_waters": 13, "hydrogen_bonds_taken_from_them": 3, "ωB97M-V_charge_on_them_e": 0.87, "B3LYP-D4_bonds_to_the_centre_Å": {"H₂O": [2.143, 2.181, 2.2, 2.211, 2.22, 2.227, 2.238]}, "ωB97M-V_chemical_potential_less_that_with_no_outer_waters_kJ_per_mol": -45.9}]}, {"species": "C₆H₄O₂²⁻", "spin": "singlet", "ωB97M-V_most_negative_donor's_charge_e": -0.92, "ωB97M-V_levels_eV": {"highest filled": -6.271, "lowest empty": 1.374}, "ωB97M-V_dipole_D": 12.17, "ωB97M-V_SMD_solvation_energy_kJ_per_mol": -926.7, "CCSD_T1_diagnostic": 0.017, "B3LYP-D4_zero_point_energy_kJ_per_mol": 218.0, "symmetry_number": 2, "searched": {"relaxations by the learned potential": 132, "constitutions ranked by DFT": 1, "forms that DFT began to relax": 3}, "its_clusters_with_outer_waters": [{"hydrogen_bonds_given_to_the_outer_waters": 0, "hydrogen_bonds_taken_from_them": 6, "ωB97M-V_charge_on_them_e": -0.68, "ωB97M-V_chemical_potential_less_that_with_no_outer_waters_kJ_per_mol": -67.7}, {"hydrogen_bonds_given_to_the_outer_waters": 0, "hydrogen_bonds_taken_from_them": 6, "ωB97M-V_charge_on_them_e": -0.68, "ωB97M-V_chemical_potential_less_that_with_no_outer_waters_kJ_per_mol": -67.4}, {"hydrogen_bonds_given_to_the_outer_waters": 0, "hydrogen_bonds_taken_from_them": 6, "ωB97M-V_charge_on_them_e": -0.65, "ωB97M-V_chemical_potential_less_that_with_no_outer_waters_kJ_per_mol": -65.4}]}, {"species": "[Sc(C₆H₄O₂)(H₂O)₄]⁺", "spin": "singlet", "coordination_number": 6, "shape": "octahedral", "opposite_each_other": ["H₂O and H₂O", "H₂O and phenolic O of C₆H₄O₂", "H₂O and phenolic O of C₆H₄O₂"], "bonds_to_the_centre": [{"donor": "phenolic O of C₆H₄O₂", "B3LYP-D4_lengths_Å": [2.005, 2.019], "ωB97M-V_bond_orders": [0.64, 0.61]}, {"donor": "H₂O", "B3LYP-D4_lengths_Å": [2.193, 2.195, 2.213, 2.214], "ωB97M-V_bond_orders": [0.34, 0.34, 0.32, 0.31]}], "ωB97M-V_charges_e": {"Sc": 1.46, "C₆H₄O₂": -1.21, "H₂O, on average": 0.19}, "most_positive_proton": {"on": "O", "ωB97M-V_charge_e": 0.444, "B3LYP-D4_bond_length_Å": 0.971}, "ωB97M-V_levels_eV": {"highest filled": -7.642, "lowest empty": 0.441}, "ωB97M-V_dipole_D": 21.64, "ωB97M-V_SMD_solvation_energy_kJ_per_mol": -408.2, "CCSD_T1_diagnostic": 0.0155, "B3LYP-D4_zero_point_energy_kJ_per_mol": 478.0, "symmetry_number": 2, "searched": {"relaxations by the learned potential": 176, "constitutions ranked by DFT": 26, "forms that DFT began to relax": 9}, "other_forms": [{"form": "[Sc(C₆H₄O₂)(H₂O)₅]⁺", "spin": "singlet", "shape": "pentagonal bipyramidal", "donors": {"phenolic O of C₆H₄O₂": 2, "H₂O": 5}, "free_energy_above_it_with_no_outer_waters_kJ_per_mol": {"ωB97M-V": 5.1, "PBE0-D3(BJ)": 10.2, "r²SCAN-D4": 1.1, "LC-ωPBE-D3(BJ)": 12.4}}, {"form": "[Sc(C₆H₅O₂)(OH)(H₂O)₃]⁺", "spin": "singlet", "shape": "octahedral", "donors": {"phenolic O of C₆H₅O₂": 1, "phenolic OH of C₆H₅O₂": 1, "OH": 1, "H₂O": 3}, "the_ligands'_movable_protons_are_on": {"phenolic O, bound to the centre": 1}, "free_energy_above_it_with_no_outer_waters_kJ_per_mol": {"ωB97M-V": 15.5, "PBE0-D3(BJ)": 16.8, "r²SCAN-D4": 18.2, "LC-ωPBE-D3(BJ)": 14.6}}], "B3LYP-D4_harmonic_wavenumbers_cm⁻¹": "13i 27 37 67 82 92 95 105 112 126 136 145 192 198 202 209 249 261 278 283 323 323 357 377 384 453 466 469 508 513 522 551 582 604 642 756 767 815 870 872 943 987 1036 1104 1143 1213 1276 1280 1366 1474 1506 1562 1563 1568 1575 1620 1625 3167 3174 3181 3191 3744 3744 3751 3754 3819 3820 3829 3832", "B3LYP-D4_atoms_Å": "Sc 0.000 0.000 0.000; O 0.645 1.266 1.413; C 1.953 1.162 1.730; C 2.606 1.936 2.691; C 3.977 1.734 2.932; C 4.685 0.765 2.217; C 4.035 -0.020 1.247; C 2.674 0.173 0.999; O 1.949 -0.518 0.097; H 2.042 2.692 3.244; H 4.487 2.342 3.685; H 5.750 0.611 2.409; H 4.581 -0.781 0.683; O 0.177 1.475 -1.614; O -2.129 0.592 -0.113; O -0.244 -1.602 -1.508; O -0.769 -1.441 1.466; H -0.131 1.274 -2.513; H 1.000 1.981 -1.712; H -2.429 1.420 -0.523; H -2.777 0.369 0.574; H -1.001 -1.655 -2.114; H 0.512 -1.997 -1.972; H -0.996 -2.343 1.185; H -0.312 -1.528 2.319", "forms_compared_with_outer_waters": {"about": "Each is from its own search, and as DFT left it. Their free energies are by ωB97M-V and the learned potential's vibrations, and are unsure by about 10 kJ/mol. ", "forms": [{"form": "[Sc(C₆H₄O₂)(H₂O)₄]⁺", "spin": "singlet", "shape": "octahedral", "donors": {"phenolic O of C₆H₄O₂": 2, "H₂O": 4}, "free_energy_kJ_per_mol": 0}, {"form": "[Sc(C₆H₄O₂)(H₂O)₅]⁺", "spin": "singlet", "shape": "capped trigonal prismatic", "donors": {"phenolic O of C₆H₄O₂": 2, "H₂O": 5}, "free_energy_kJ_per_mol": 4}, {"form": "[Sc(C₆H₄O₂)(H₂O)₅]⁺", "spin": "singlet", "shape": "pentagonal bipyramidal", "donors": {"phenolic O of C₆H₄O₂": 2, "H₂O": 5}, "free_energy_kJ_per_mol": 10}]}, "its_clusters_with_outer_waters": [{"hydrogen_bonds_given_to_the_outer_waters": 8, "hydrogen_bonds_taken_from_them": 5, "ωB97M-V_charge_on_them_e": 0.38, "B3LYP-D4_bonds_to_the_centre_Å": {"phenolic O of C₆H₄O₂": [2.069, 2.074], "H₂O": [2.133, 2.17, 2.17, 2.172]}, "ωB97M-V_chemical_potential_less_that_with_no_outer_waters_kJ_per_mol": -46.1}], "the_first_cluster's_B3LYP-D4_atoms_Å": "Sc 0.000 0.000 0.000; O 0.400 1.540 1.331; C 1.661 1.560 1.820; C 2.119 2.475 2.771; C 3.450 2.411 3.216; C 4.316 1.437 2.710; C 3.864 0.515 1.752; C 2.542 0.573 1.306; O 2.017 -0.265 0.381; H 1.432 3.232 3.158; H 3.805 3.128 3.960; H 5.351 1.390 3.059; H 4.531 -0.251 1.347; O 0.502 1.208 -1.731; O -2.017 0.660 -0.212; O -0.185 -1.695 -1.346; O -0.700 -1.385 1.517; H -0.178 1.297 -2.460; H 1.365 0.960 -2.130; H -2.340 1.521 -0.592; H -2.750 0.169 0.223; H -0.907 -1.582 -2.022; H 0.615 -2.028 -1.830; H -0.294 -2.304 1.490; H -0.670 -1.084 2.473; O 0.477 -3.754 1.442; H 0.014 -4.380 0.866; H 1.319 -3.525 0.962; O -0.426 3.904 0.211; H 0.311 4.226 -0.329; H -0.097 3.064 0.619; O -1.509 1.450 -3.443; H -2.013 2.025 -2.831; H -1.884 0.546 -3.331; O -0.685 -0.493 4.017; H -1.334 -0.944 4.578; H -1.055 0.412 3.854; O 2.979 0.061 -2.137; H 2.828 -0.059 -1.165; H 3.857 0.458 -2.233; O 2.106 -2.489 -2.534; H 2.548 -1.608 -2.602; H 2.126 -2.880 -3.420; O -4.350 -1.870 -1.512; H -4.078 -1.696 -0.581; H -5.123 -1.304 -1.658; O -3.442 -1.283 1.030; H -3.978 -1.241 1.836; H -2.527 -1.507 1.314; O 2.728 -2.886 0.214; H 2.545 -1.920 0.338; H 2.617 -3.003 -0.750; O -2.221 -1.217 -3.045; H -2.271 -1.753 -3.851; H -3.038 -1.441 -2.522; O -2.488 3.025 -1.305; H -1.758 3.459 -0.786; H -3.293 3.534 -1.125; O -1.473 1.989 3.212; H -2.340 1.953 2.781; H -0.816 1.897 2.473"}], "run_times": ["a search by a learned potential (OrbMol-v2, with a cheap continuum), with single points by B3LYP-D4 in C-PCM water in PySCF, 3 runs (3 to 28 atoms): 18 to 490 s each on 8 vCPUs (AMD EPYC).", "relaxation of the likeliest forms by B3LYP-D4 in C-PCM water, in PySCF (28 atoms): 614 s on 8 vCPUs (AMD EPYC).", "a search by a learned potential (OrbMol-v2, with a cheap continuum), with single points and forces by B3LYP-D4 in C-PCM water in PySCF, 2 runs (28 to 34 atoms): 324 to 1,579 s each on 8 vCPUs (AMD EPYC).", "relaxation of the likeliest forms by B3LYP-D4 in C-PCM water, in PySCF, 2 runs (3 to 12 atoms): 17 to 85 s each on 4 vCPUs (AMD EPYC).", "vibrations by B3LYP-D4 in C-PCM water, in PySCF, 2 runs (3 to 12 atoms): 5 to 221 s each on 4 vCPUs (AMD EPYC).", "def2-TZVPD single points in PySCF, in four functionals in SMD water, and in ωB97M-V also in C-PCM and a vacuum, 8 runs (3 to 25 atoms): 11 to 1,217 s each on 4 vCPUs (AMD EPYC, Intel Xeon).", "vibrations by B3LYP-D4 in C-PCM water, in PySCF, 6 runs (19 to 28 atoms): 213 to 986 s each on 16 vCPUs (AMD EPYC, Intel Xeon).", "a search of outer waters by a learned potential (OrbMol-v2, with a cheap continuum), 10 runs (48 to 67 atoms): 739 to 1,546 s each on 32 vCPUs (AMD EPYC, Intel Xeon).", "relaxation with outer waters by B3LYP-D4 in C-PCM water, in PySCF, 8 runs (48 to 61 atoms): 545 to 1,147 s each on 16 vCPUs (AMD EPYC, Intel Xeon).", "def2-TZVPD single points in PySCF, in three functionals in SMD water, 7 runs (58 to 67 atoms): 650 to 2,338 s each on 32 vCPUs (AMD EPYC, Intel Xeon).", "vibrations with outer waters by B3LYP-D4 in C-PCM water, in PySCF, 13 runs (48 to 61 atoms): 985 to 2,976 s each on 32 vCPUs (AMD EPYC, Intel Xeon).", "def2-TZVPD single points in PySCF, in three functionals in SMD water, 3 runs (48 atoms): 778 to 1,150 s each on 16 vCPUs (AMD EPYC, Intel Xeon).", "relaxation of the likeliest forms by B3LYP-D4 in C-PCM water, in PySCF (31 atoms): 1,013 s on 16 vCPUs (AMD EPYC).", "def2-TZVPD single points in PySCF, in four functionals in SMD water, and in ωB97M-V also in C-PCM and a vacuum, 2 runs (28 atoms): 912 to 947 s each on 8 vCPUs (AMD EPYC, Intel Xeon).", "a search for forms with more bound waters by a learned potential (OrbMol-v2, with a cheap continuum), with single points by B3LYP-D4 in C-PCM water in PySCF (31 atoms): 124 s on 8 vCPUs (Intel Xeon).", "relaxation with outer waters by B3LYP-D4 in C-PCM water, in PySCF, 2 runs (64 to 67 atoms): 972 to 1,046 s each on 32 vCPUs (AMD EPYC, Intel Xeon)."]}